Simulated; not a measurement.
{"molecule": "MoCl(OH)", "what": "How chloro(hydroxo)molybdenum ionises, takes up an electron and breaks into ions, in the gas", "formula": "HClMoO", "ligands": {"OH": "hydroxo"}, "about": "Each species is calculated as one molecule in vacuum, in its lowest form found. Molecules are chosen to fill series, and some have never been made.", "series": ["The ions of MCl(OH), in the gas", "The ions of Mo(OH)X, in the gas", "The ions of MoClX, in the gas", "The ions of MoOₙCl(OH), in the gas", "The ions of MoClₙ(OH), in the gas", "The ions of MoCl₂₋ₙ(OH)ₙ, in the gas", "Ions by the loss of Cl from MCl(OH), in the gas", "Ions by the loss of X from Mo(OH)X, in the gas", "Ions by the loss of Cl from MoClX, in the gas", "Ions by the loss of Cl from MoOₙCl(OH), in the gas", "Ions by the loss of Cl from MoClₙ(OH), in the gas", "Ions by the loss of OH from MCl(OH), in the gas", "Ions by the loss of OH from Mo(OH)X, in the gas", "Ions by the loss of X from MoClX, in the gas", "Ions by the loss of OH from MoOₙCl(OH), in the gas", "Ions by the loss of OH from MoClₙ(OH), in the gas"], "method": {"program": "PySCF 2.15.1, with density fitting. Our own code converges most of its orbitals, by direct minimisation, moves the atoms, and does some of its sums in a faster order.", "structures": "Relaxed in ωB97X-D3(BJ) and def2-TZVP (def2-SVP on C and H past 12 atoms), with core potentials beyond Kr, and with diffuse s and p functions for an anion. Differences of its forces gave the harmonic vibrations. Hirshfeld's charges and spins rest on spherical, spin-restricted Hartree–Fock atoms in their ground configurations, with fractional fillings.", "search": "A neutral's shapes, conformers and spins were searched with the learned potential OrbMol-v2, and then with DFT. Each ion was relaxed in its likely spins, first in def2-SVP, from the neutral's structure, from forms that the potential proposed and, with up to 8 atoms, from stretched and bent ones. It's the lowest form that any start reached, even if its bonds changed. Other isomers weren't searched for, and may lie lower.", "energies": "Differences of single points on those structures, with all electrons and scalar relativity (X2C), in x2c-TZVPPall with diffuse s, p and d functions (on H, x2c-TZVPall with a diffuse s). Each electronic state is the lowest found in ωB97X-D3(BJ), and the other methods start from it. Open shells are unrestricted, and so is a singlet where that was found to lower it. The main method is ωB97M-V, whose VV10 term is added after convergence, and B2GP-PLYP is a double hybrid. Each species has the spin that is lowest in ωB97M-V, unless all three other functionals put another lower. PBE0, and r²SCAN more so, tend to spread a hole or an extra electron too widely, which makes such ions too stable. An anion counts only if it holds its electron, in ωB97M-V and at its own structure, since the energy of one that doesn't depends on the basis.", "CCSD(T)": "On BHandHLYP's determinant of the same state, in x2c-QZVPPall with diffuse s to f functions (on H, x2c-TZVPPall with diffuse s and p). The empty orbitals are cut to the natural ones with fillings over about 10⁻⁴, and MP2 adds the rest. The valence is correlated, with the outer core of groups 1 to 12 and the filled d shell of groups 13 and 14. It isn't extrapolated to a complete basis.", "shared_terms": "Every method's value includes the same spin–orbit shift, from two-component X2C with Boettger's screening, in a split-valence basis, with 30% exact and 70% non-collinear Slater exchange, whose spin part is scaled where a transition metal's spin would otherwise change. In tests that scaling itself lowered a state by up to 0.14 eV (2% of an ionisation energy), and which states had it isn't recorded. The shift can also miss much of a degenerate level's lowering, which matters most in small radicals of heavy metals. Adiabatic values and thresholds are for 0 K, with the same unscaled zero-point energies. Vertical ones have none. An affinity is positive where the anion lies below the neutral.", "neutrals_whose_search_was_refined_in_PBE0-D3(BJ)_in_dft": ["MoCl", "OH"]}, "checks_against_measurements": ["On 24 measured vertical ionisation energies of transition metals' compounds (d⁰ and d¹⁰ halides and oxides, metallocenes and two carbonyls), ωB97M-V is off by a mean of 0.22 eV (2.3%), which passes the limit of 5% that was set beforehand, as do its trends. It had no case like this one, so this counts as unchecked.", "On 23 measured adiabatic ionisation energies of transition metals' compounds (small oxides, carbonyls, Cp compounds and three monofluorides), ωB97M-V is off by a mean of 0.22 eV (2.9%), which passes the limit of 5% that was set beforehand, as do its trends. It had no case like this one, so this counts as unchecked.", "On 36 measured adiabatic electron affinities of transition metals' compounds (mostly oxides and carbonyls, with only two halides), ωB97M-V is off by a mean of 0.20 eV (9.8%), which passes the limit of 12% that was set beforehand, as do its trends. It had no case like this one, so this counts as unchecked.", "On 14 measured vertical detachment energies (two thirds of them of metal halides' closed-shell anions), ωB97M-V is off by a mean of 0.13 eV (2.7%), but that is too few to judge. It gave no value for 1 more. Its mean signed error is -2.0%, and its largest is 0.22 eV. Its differences between related molecules are 17% off, and 5 of the 5 that are clearly not zero have the right sign. The other methods' mean errors are PBE0-D3(BJ) 11.1% on 14, r²SCAN-D4 15.0% on 14, B2GP-PLYP-D3(BJ) 5.4% on 14, CCSD(T) 1.2% on 14.", "On 16 measured thresholds of dissociative ionisation (of halomethanes, three hydrides and three carbonyls), ωB97M-V is off by a mean of 0.25 eV (2.1%), which passes the limit of 3% that was set beforehand, as do its trends. It had no case like this one, so this counts as unchecked.", "Vertical affinities and the other thresholds have no check of their own."], "check_of_the_search": "120 of these molecules, of up to 25 atoms, were drawn at random and calculated again from other starts, with twice the search. Of 63 main-group ones, 59 kept their ionisation energies and adiabatic affinity within 0.05 eV (about 0.5% of an ionisation energy), and in 1 a value changed by over 0.2 eV or only one search found the ion. Of 57 with a transition metal, 54 kept their ionisation energies and adiabatic affinity within 0.05 eV (about 0.5% of an ionisation energy), and in none a value changed by over 0.2 eV or only one search found the ion.", "check_in_a_second_code": "Psi4 1.11 repeated ωB97M-V's single points for 56 small molecules drawn at random, from its own first guess and with no search for the electronic state. Of 99 adiabatic ionisation energies and affinities, 88 agree within 0.02 eV (about 0.2% of an ionisation energy, or 1% of an affinity), and 9 differ by over 0.1 eV. In 8 of those Psi4's total energies are the higher, as they would be if it stopped in a higher state. The median difference is 0.3 meV. ", "doubts": ["Some of these results are doubtful; see the notes after them."], "ionisation": {"vertical_ionisation_energy": {"eV": {"ωB97M-V": 8.28, "PBE0-D3(BJ)": 8.31, "r²SCAN-D4": 8.25, "B2GP-PLYP-D3(BJ)": 8.26, "CCSD(T)": 8.34}, "agreement": "They agree on its sign, and span 0.09 eV (1% of ωB97M-V's).", "of_which_eV": {"spin–orbit": -0.01}}, "adiabatic_ionisation_energy": {"eV": {"ωB97M-V": 7.9, "PBE0-D3(BJ)": 7.89, "r²SCAN-D4": 7.8, "B2GP-PLYP-D3(BJ)": 7.8, "CCSD(T)": 7.86}, "agreement": "They agree on its sign, and span 0.10 eV (1% of ωB97M-V's).", "of_which_eV": {"zero-point": 0.02, "spin–orbit": 0.0}}, "the_ion's_relaxation_from_the_neutral's_structure_in_ωB97M-V_eV": -0.4, "the_orbital_that_is_emptied_in_ωB97M-V": {"percent_on": {"Mo 4d": 51, "Mo 5s": 26, "O 2p": 10, "Cl 3p": 6, "beyond the free atoms' filled and partly filled shells": 6}, "rms_radius_Å": 1.6, "without_that_electron_it_is_a": "quartet"}}, "attachment": {"vertical_electron_affinity": {"eV": {"ωB97M-V": 1.02, "PBE0-D3(BJ)": 0.77, "r²SCAN-D4": 0.69, "B2GP-PLYP-D3(BJ)": 0.87, "CCSD(T)": 1.01}, "agreement": "They agree on its sign, and span 0.33 eV (32% of ωB97M-V's).", "of_which_eV": {"spin–orbit": 0.01}}, "adiabatic_electron_affinity": {"eV": {"ωB97M-V": 1.44, "PBE0-D3(BJ)": 1.48, "r²SCAN-D4": 1.45, "B2GP-PLYP-D3(BJ)": 1.46, "CCSD(T)": 1.55}, "agreement": "They agree on its sign, and span 0.11 eV (8% of ωB97M-V's).", "of_which_eV": {"zero-point": 0.04, "spin–orbit": 0.0}}, "anion's_vertical_detachment_energy": {"eV": {"ωB97M-V": 1.94, "PBE0-D3(BJ)": 2.01, "r²SCAN-D4": 1.94, "B2GP-PLYP-D3(BJ)": 1.95, "CCSD(T)": 1.99}, "agreement": "They agree on its sign, and span 0.07 eV (4% of ωB97M-V's).", "of_which_eV": {"spin–orbit": 0.0}}, "the_ion's_relaxation_from_the_neutral's_structure_in_ωB97M-V_eV": -0.39, "the_extra_electron's_orbital_in_the_relaxed_anion_in_ωB97M-V": {"percent_on": {"Mo 4d": 74, "O 2p": 14, "Cl 3p": 8}, "rms_radius_Å": 1.5, "without_that_electron_it_is_a": "quintet"}}, "breaking": {"a_threshold_is": "The least energy that an electron has to bring, for two parts at rest in their lowest forms. An ion can appear later than that, since no barrier or rate of breaking is calculated, and attachment happens only at the molecule's resonances, which aren't calculated either. A negative threshold means that the step gives out energy. To break a bond into neutrals or an ion pair, an electron usually has to excite the molecule first, which can take several eV more than the energy given. Only the breaks that are listed were calculated, and another, such as one within a ligand or the loss of H2 or HX, may need less.", "breaks": [{"parts": [{"species": "Mo(OH)", "name": "hydroxomolybdenum", "spins": {"Mo(OH)": "sextet", "Mo(OH)⁺": "quintet", "Mo(OH)⁻": "quintet"}, "in_ωB97M-V_eV": {"adiabatic ionisation energy": 7.39, "adiabatic electron affinity": 0.74}}, {"species": "Cl", "name": "chlorine atom", "spins": {"Cl": "doublet", "Cl⁺": "triplet", "Cl⁻": "singlet"}, "in_ωB97M-V_eV": {"adiabatic ionisation energy": 12.99, "adiabatic electron affinity": 3.59}}], "thresholds": [{"bond dissociation energy at 0 K": "MoCl(OH) → Mo(OH) + Cl", "eV": {"ωB97M-V": 4.26, "PBE0-D3(BJ)": 4.2, "r²SCAN-D4": 4.23, "B2GP-PLYP-D3(BJ)": 4.28, "CCSD(T)": 4.23}, "agreement": "They agree on its sign, and span 0.08 eV (2% of ωB97M-V's).", "of_which_eV": {"zero-point": -0.06, "spin–orbit": -0.03}}, {"dissociative ionisation": "e⁻ + MoCl(OH) → Mo(OH)⁺ + Cl + 2 e⁻", "eV": {"ωB97M-V": 11.66, "PBE0-D3(BJ)": 11.78, "r²SCAN-D4": 11.99, "B2GP-PLYP-D3(BJ)": 11.74, "CCSD(T)": 11.81}, "agreement": "They agree on its sign, and span 0.33 eV (3% of ωB97M-V's).", "of_which_eV": {"zero-point": -0.05, "spin–orbit": -0.05}, "dissociation_energy_of_MoCl(OH)⁺_into_these_in_ωB97M-V_eV": 3.76}, {"dissociative ionisation": "e⁻ + MoCl(OH) → Mo(OH) + Cl⁺ + 2 e⁻", "eV": {"ωB97M-V": 17.25, "PBE0-D3(BJ)": 17.18, "r²SCAN-D4": 17.26, "B2GP-PLYP-D3(BJ)": 17.17, "CCSD(T)": 17.13}, "agreement": "They agree on its sign, and span 0.13 eV (1% of ωB97M-V's).", "of_which_eV": {"zero-point": -0.06, "spin–orbit": -0.01}, "dissociation_energy_of_MoCl(OH)⁺_into_these_in_ωB97M-V_eV": 9.35}, {"dissociative attachment": "e⁻ + MoCl(OH) → Mo(OH)⁻ + Cl", "eV": {"ωB97M-V": 3.53, "PBE0-D3(BJ)": 3.7, "r²SCAN-D4": 3.75, "B2GP-PLYP-D3(BJ)": 3.64, "CCSD(T)": 3.43}, "agreement": "They agree on its sign, and span 0.32 eV (9% of ωB97M-V's).", "of_which_eV": {"zero-point": -0.06, "spin–orbit": -0.04}, "dissociation_energy_of_MoCl(OH)⁻_into_these_in_ωB97M-V_eV": 4.96}, {"dissociative attachment": "e⁻ + MoCl(OH) → Mo(OH) + Cl⁻", "eV": {"ωB97M-V": 0.68, "PBE0-D3(BJ)": 0.68, "r²SCAN-D4": 0.66, "B2GP-PLYP-D3(BJ)": 0.77, "CCSD(T)": 0.71}, "agreement": "They agree on its sign, and span 0.11 eV (16% of ωB97M-V's).", "of_which_eV": {"zero-point": -0.06, "spin–orbit": 0.01}, "dissociation_energy_of_MoCl(OH)⁻_into_these_in_ωB97M-V_eV": 2.11}, {"ion pair": "e⁻ + MoCl(OH) → Mo(OH)⁺ + Cl⁻ + e⁻", "eV": {"ωB97M-V": 8.07, "PBE0-D3(BJ)": 8.26, "r²SCAN-D4": 8.42, "B2GP-PLYP-D3(BJ)": 8.23, "CCSD(T)": 8.29}, "agreement": "They agree on its sign, and span 0.35 eV (4% of ωB97M-V's).", "of_which_eV": {"zero-point": -0.05, "spin–orbit": -0.01}}]}, {"parts": [{"species": "MoCl", "name": "molybdenum monochloride", "spins": {"MoCl": "sextet", "MoCl⁺": "quintet", "MoCl⁻": "septet"}, "in_ωB97M-V_eV": {"adiabatic ionisation energy": 7.99, "adiabatic electron affinity": 1.12}}, {"species": "OH", "name": "hydroxyl radical", "spins": {"OH": "doublet", "OH⁺": "triplet", "OH⁻": "singlet"}, "in_ωB97M-V_eV": {"adiabatic ionisation energy": 12.98, "adiabatic electron affinity": 1.7}}], "thresholds": [{"bond dissociation energy at 0 K": "MoCl(OH) → MoCl + OH", "eV": {"ωB97M-V": 4.03, "PBE0-D3(BJ)": 3.93, "r²SCAN-D4": 4.0, "B2GP-PLYP-D3(BJ)": 4.09, "CCSD(T)": 4.09}, "agreement": "They agree on its sign, and span 0.16 eV (4% of ωB97M-V's).", "of_which_eV": {"zero-point": -0.12, "spin–orbit": 0.0}}, {"dissociative ionisation": "e⁻ + MoCl(OH) → MoCl⁺ + OH + 2 e⁻", "eV": {"ωB97M-V": 12.02, "PBE0-D3(BJ)": 12.07, "r²SCAN-D4": 12.31, "B2GP-PLYP-D3(BJ)": 12.12, "CCSD(T)": 12.23}, "agreement": "They agree on its sign, and span 0.29 eV (2% of ωB97M-V's).", "of_which_eV": {"zero-point": -0.12, "spin–orbit": -0.05}, "dissociation_energy_of_MoCl(OH)⁺_into_these_in_ωB97M-V_eV": 4.13}, {"dissociative ionisation": "e⁻ + MoCl(OH) → MoCl + OH⁺ + 2 e⁻", "eV": {"ωB97M-V": 17.01, "PBE0-D3(BJ)": 16.88, "r²SCAN-D4": 17.0, "B2GP-PLYP-D3(BJ)": 17.02, "CCSD(T)": 17.02}, "agreement": "They agree on its sign, and span 0.14 eV (1% of ωB97M-V's).", "of_which_eV": {"zero-point": -0.16, "spin–orbit": 0.0}, "dissociation_energy_of_MoCl(OH)⁺_into_these_in_ωB97M-V_eV": 9.11}, {"dissociative attachment": "e⁻ + MoCl(OH) → MoCl⁻ + OH", "eV": {"ωB97M-V": 2.91, "PBE0-D3(BJ)": 2.79, "r²SCAN-D4": 2.83, "B2GP-PLYP-D3(BJ)": 3.01, "CCSD(T)": 2.86}, "agreement": "They agree on its sign, and span 0.22 eV (8% of ωB97M-V's).", "of_which_eV": {"zero-point": -0.13, "spin–orbit": 0.01}, "dissociation_energy_of_MoCl(OH)⁻_into_these_in_ωB97M-V_eV": 4.35}, {"dissociative attachment": "e⁻ + MoCl(OH) → MoCl + OH⁻", "eV": {"ωB97M-V": 2.33, "PBE0-D3(BJ)": 2.35, "r²SCAN-D4": 2.39, "B2GP-PLYP-D3(BJ)": 2.35, "CCSD(T)": 2.31}, "agreement": "They agree on its sign, and span 0.08 eV (3% of ωB97M-V's).", "of_which_eV": {"zero-point": -0.12, "spin–orbit": 0.01}, "dissociation_energy_of_MoCl(OH)⁻_into_these_in_ωB97M-V_eV": 3.76}, {"ion pair": "e⁻ + MoCl(OH) → MoCl⁺ + OH⁻ + e⁻", "eV": {"ωB97M-V": 10.32, "PBE0-D3(BJ)": 10.49, "r²SCAN-D4": 10.7, "B2GP-PLYP-D3(BJ)": 10.38, "CCSD(T)": 10.46}, "agreement": "They agree on its sign, and span 0.38 eV (4% of ωB97M-V's).", "of_which_eV": {"zero-point": -0.11, "spin–orbit": -0.05}}]}], "notes": ["In ωB97M-V the lowest dissociative ionisation here is e⁻ + MoCl(OH) → Mo(OH)⁺ + Cl + 2 e⁻, at 11.66 eV. It's the lowest in the other methods too.", "In ωB97M-V the lowest dissociative attachment here is e⁻ + MoCl(OH) → Mo(OH) + Cl⁻, at 0.68 eV. It's the lowest in the other methods too."]}, "structures": [{"species": "MoCl(OH)", "spin": "quintet", "⟨S²⟩_in_ωB97M-V": 6.01, "spins_relaxed": ["singlet", "triplet", "quintet"], "starts_relaxed": {"by the learned potential": 58, "by DFT": 15}, "in_ωB97X-D3(BJ)": {"parts": [{"part": "Mo", "count": 1, "Hirshfeld_charge_e": 0.5, "Hirshfeld_spin": 3.76}, {"part": "Cl", "count": 1, "distances_Å": {"Mo–Cl": 2.286}, "Hirshfeld_charge_e": -0.29, "Hirshfeld_spin": 0.13}, {"part": "OH", "count": 1, "distances_Å": {"Mo–O": 1.892}, "Hirshfeld_charge_e": -0.22, "Hirshfeld_spin": 0.11}], "angles_degrees": {"Cl–Mo–O": [135]}, "zero_point_energy_eV": 0.376, "harmonic_wavenumbers_cm⁻¹": "103 371 396 636 690 3875", "atoms_Å": "Mo 0.000 0.000 0.000; Cl -0.037 0.364 2.256; O 0.188 -1.531 -1.096; H -0.493 -2.193 -1.248"}}, {"species": "MoCl(OH)⁺", "spin": "quartet", "⟨S²⟩_in_ωB97M-V": 3.77, "spins_relaxed": ["doublet", "quartet", "sextet"], "starts_relaxed": {"by the learned potential": 44, "by DFT": 13}, "in_ωB97X-D3(BJ)": {"parts": [{"part": "Mo", "count": 1, "Hirshfeld_charge_e": 0.99, "Hirshfeld_spin": 2.9}, {"part": "Cl", "count": 1, "distances_Å": {"Mo–Cl": 2.174}, "Hirshfeld_charge_e": -0.01, "Hirshfeld_spin": 0.07}, {"part": "OH", "count": 1, "distances_Å": {"Mo–O": 1.785}, "Hirshfeld_charge_e": 0.02, "Hirshfeld_spin": 0.03}], "angles_degrees": {"Cl–Mo–O": [140]}, "zero_point_energy_eV": 0.393, "harmonic_wavenumbers_cm⁻¹": "114 482 484 641 848 3766", "atoms_Å": "Mo 0.000 0.000 0.000; Cl -0.653 0.520 2.007; O -0.298 -1.244 -1.246; H -0.780 -2.051 -1.487"}}, {"species": "MoCl(OH)⁻", "spin": "sextet", "⟨S²⟩_in_ωB97M-V": 8.76, "spins_relaxed": ["doublet", "quartet", "sextet"], "electronic_energies_of_other_low_spins_over_this_one_eV": {"quartet": {"ωB97M-V": 0.23, "PBE0-D3(BJ)": 0.6, "r²SCAN-D4": 0.67, "B2GP-PLYP-D3(BJ)": 0.37}}, "starts_relaxed": {"by the learned potential": 60, "by DFT": 14}, "in_ωB97X-D3(BJ)": {"parts": [{"part": "Mo", "count": 1, "Hirshfeld_charge_e": -0.01, "Hirshfeld_spin": 4.7}, {"part": "Cl", "count": 1, "distances_Å": {"Mo–Cl": 2.474}, "Hirshfeld_charge_e": -0.54, "Hirshfeld_spin": 0.15}, {"part": "OH", "count": 1, "distances_Å": {"Mo–O": 2.06}, "Hirshfeld_charge_e": -0.45, "Hirshfeld_spin": 0.14}], "angles_degrees": {"Cl–Mo–O": [173]}, "zero_point_energy_eV": 0.335, "harmonic_wavenumbers_cm⁻¹": "80 92 277 493 571 3889", "atoms_Å": "Mo 0.000 0.000 0.000; Cl 0.244 1.496 1.955; O -0.404 -1.125 -1.677; H 0.215 -1.820 -1.909"}}], "notes_on_the_results": {"doubts": ["The quintet of MoCl⁻ lies too close to its septet to be sure of its spin.", "In the reference determinant of B2GP-PLYP-D3(BJ), MoCl(OH)⁻ at the neutral's structure is a mixture of spins (⟨S²⟩ is 4.13, against 3.75 for a pure quartet), which makes B2GP-PLYP-D3(BJ) less sure."]}, "run_times": ["search over shapes, conformers and spins, with the learned potential OrbMol-v2, 2 runs (3 to 4 atoms): 14 to 22 s each on 4 vCPUs (AMD EPYC).", "ωB97X-D3(BJ) relaxations of a neutral species, with its vibrations, and its single points in four functionals and with spin–orbit coupling, and its ions at that structure, its Hartree–Fock orbitals and its dipole in small fields, in PySCF, 5 runs (1 to 4 atoms): 20 to 824 s each on 4 vCPUs (AMD EPYC).", "CCSD(T) in a quadruple-zeta basis, in PySCF, 12 runs (2 to 4 atoms): 37 to 447 s each on 8 vCPUs (AMD EPYC, Intel Xeon).", "search over the ions' shapes, conformers and spins, with the learned potential OrbMol-v2, 2 runs (3 to 4 atoms): 19 to 30 s each on 4 vCPUs (AMD EPYC).", "ωB97X-D3(BJ) relaxations of a cation, with its vibrations, and its single points in four functionals and with spin–orbit coupling, in PySCF, 5 runs (1 to 4 atoms): 14 to 402 s each on 4 vCPUs (AMD EPYC, Intel Xeon).", "ωB97X-D3(BJ) relaxations of an anion, with its vibrations, and its single points in four functionals and with spin–orbit coupling, in PySCF, 5 runs (1 to 4 atoms): 13 to 536 s each on 4 vCPUs (AMD EPYC, Intel Xeon).", "CCSD(T) in a quadruple-zeta basis, in PySCF, 6 runs (1 to 2 atoms): 6 to 10 s each on 4 vCPUs (AMD EPYC)."]}